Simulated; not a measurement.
{"formula": "SrAg2Al", "space_group": "Pnma", "property": "optical response and colour of a metal", "method": {"name": "r²SCAN", "program": "dft", "known_error": "In our tests on 21 metals, its reflectance near 633 nm missed the measured one by 4 percentage points in the median, but by 19 to 28 in copper, TiN and AuAl₂, and in an earlier test by 38 in VN."}, "notes": ["The spectrum is that of independent particles, without local fields or spin–orbit coupling. The free electrons' damping isn't calculated, but taken as 0.1 eV. The transitions between bands are smeared by 0.1 eV, and their lifetimes, which would smooth peaks and dips, are left out.", "A reflectance is a flat surface's at normal incidence, and the colour is that of its mirror reflection in daylight. They and ε are means over polarisations. The film is free-standing and has that mean ε, and the sunlight is AM1.5G. The sphere is far smaller than the wavelength, and a value for a range is a mean over photon energy. The dip is the lowest clear local minimum from 390 to 750 nm, and its place is only rough.", "r²SCAN puts the filled d bands of Ag too high, so any transitions from them begin too low, in a true metal by some tenths of an eV.", "The lowest plasmon is taken as the first energy at which ε₁ rises through zero with an ε₂ under 2, or under 5 if that zero is sharp. The strongest peak of energy loss can lie far higher. Over 8 eV ε₁ often grazes zero, so the plasmon can be many eV wide, and another zero could have counted. Its energy hasn't been tested against measurement."], "structure": {"cell": {"a": 7.986, "b": 7.223, "c": 6.374}, "sites": [["Sr", "4c", 0.024, 0.25, 0.1477], ["Ag", "8d", 0.1689, 0.0564, 0.5827], ["Al", "4c", 0.3657, 0.25, 0.8475]], "relaxed_in": "r²SCAN", "starting_structure": "a calculated one from the Alexandria database"}, "values": {"unscreened_plasma_energy_of_free_electrons_eV": 2.88, "least_unscreened_plasma_energy_over_polarisations_eV": 1.94, "polarisation_of_plasmon_and_onset": "along b", "lowest_plasmon_eV": 8.66, "interband_onset_eV": null, "reflectance_percent": {"450 nm": 65, "550 nm": 65, "633 nm": 62, "650 nm": 62}, "permittivity_at_633_nm": {"ε1": -7.7, "ε2": 20}, "dip_in_reflectance": {"wavelength_nm": 620, "reflectance_percent": 61}, "interband_ε2": {"0.5 eV": 42, "0.75 eV": 42, "1 eV": 49, "1.25 eV": 34, "1.5 eV": 30, "2 eV": 20, "3 eV": 6.6, "5 eV": 4.1}, "plasmonic_quality_−ε1/ε2_at_633_nm": 0.39, "colour_CIELAB": {"L*": 84, "a*": -3, "b*": 0, "C*": 3}, "sunlight_absorbed_by_an_opaque_piece_percent": 36, "daylight_through_a_10_nm_film_percent": 23, "width_of_hyperbolic_range_eV": 0.0, "absorption_of_a_small_sphere_in_water_um2_per_um3": {"400 to 700 nm": 20, "700 to 1350 nm": 4.4}, "mean_interband_ε2_from_800_to_2500_nm": 40}, "ground_state": {"method": "r²SCAN", "program": "dft", "energy_above_hull_meV_per_atom": 31, "magnetic_order": "none"}, "notes_on_the_results": {"notes": ["The free electrons' plasma energy is 2.88 eV (1.9 along a, 3.7 along b and 2.7 along c). The plasmon is given for light polarised along b, where the crystal conducts best. That polarisation's ε₁ first rises through zero at 0.65 eV, but with an ε₂ of 39 that is too damped to count as a plasmon. The lowest zero that is sharp, or has little loss, is the plasmon at 8.66 eV.", "Up to 8 eV, the mean ε₂ of the transitions between bands has local peaks of 52 at 0.9 eV and 4.2 at 5.1 eV. For light polarised along b, the ε₂ of the transitions between bands is already over 1 at 0.3 eV, the lowest energy that is looked at, so no onset is given. A clear window, in which it stays under 1 just above the plasmon, is looked for only where the plasmon lies under 5 eV.", "At 633 nm, by axis, ε is −13 + 25i along a, −8.7 + 17i along b and −1.6 + 18i along c. Depending on the polarisation, it reflects 68% along a, 63% along b and 53% along c, a contrast of 15 points.", "Between 0.5 and 5 eV, a small sphere of it in water absorbs with its most prominent peak at 4.01 eV, where its cross-section for each volume is 115 μm² per μm³ and ε is −3.1 + 2.7i for the polarisation that absorbs most. The sphere's plasmon needs ε₁ near −3.5 and a small ε₂.", "From 0.98 eV to 1.54 eV, ε₁ is negative for one polarisation and positive for another, and that is the widest of several such stretches. But to count as hyperbolic it has to be larger in size than ε₂ in both, and no such range is 0.05 eV wide. Within that stretch it comes nearest at 1.36 eV, where ε is 6.2 + 35i along a, −16 + 33i along b and −3.5 + 27i along c."]}, "run_times": {"this_property": ["r²SCAN single point with independent-particle optics (16 atoms, 160 k-points, 80-point k-mesh for the optics, 227 bands, k·p interpolation between the k-points): 3.9 min on 4 vCPUs (AMD EPYC)."]}}